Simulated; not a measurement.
{"formula": "HfSiO4", "space_group": "I4_1/amd", "property": "spin–orbit splittings at the band edges", "method": {"name": "r²SCAN with spin–orbit coupling", "program": "dft", "known_error": "In our tests on 11 semiconductors with no atom heavier than tellurium, r²SCAN's split-off energies were typically 5% under the measured ones (in Carrier and Wei, arXiv:cond-mat/0403409), while its gaps are usually too narrow, and its spin splittings have had only one test against measurement (Sakano et al., arXiv:1205.3005)."}, "notes": ["The bands, and so the gap, were made self-consistent with spin–orbit coupling, with no atom moved.", "The crystal has an inversion, which with time reversal keeps every level twofold, so no band's spins are split.", "Coordinates of k are in the reciprocal axes of the conventional cell.", "The remaining notes are on the crystal's structure and ground state.", "The gap in r²SCAN is typically 20 to 30% too narrow, by our tests."], "structure": {"origin_choice": 2, "cell": {"a": 6.582, "c": 5.971}, "sites": [["Hf", "4a", 0, 0.75, 0.125], ["Si", "4b", 0, 0.25, 0.375], ["O", "16h", 0, 0.0654, 0.1949]], "relaxed_in": "r²SCAN", "starting_structure": "a measured one from the Crystallography Open Database"}, "values": {"r²SCAN_gap_without_the_coupling_eV": 6.0, "r²SCAN_gap_with_the_coupling_eV": 5.99, "valence_top_at": "Γ", "conduction_bottom_at": "near k = (0.45, 0.45, 0.54)", "valence_spin_splitting_meV": 0, "valence_spin_splitting_coefficient_α_eV_Å": 0, "conduction_spin_splitting_meV": 0, "conduction_spin_splitting_coefficient_α_eV_Å": 0}, "measured": ["Measured on HfSiO4 (amorphous): band gap 6.0 eV."], "ground_state": {"method": "r²SCAN", "program": "dft", "energy_above_hull_meV_per_atom": 0, "magnetic_order": "none"}, "notes_on_the_results": {"notes": ["Without the coupling, neither edge is a threefold level that lies clear of the other bands, so no split-off energy is given."]}, "run_times": {"this_property": ["r²SCAN+SOC single point with band energies (12 atoms, 4×4×4 k-mesh, with a search for the band edges): 35 s on 16 vCPUs (AMD EPYC)."]}}